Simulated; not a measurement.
{"formula": "Ge3O4", "space_group": "P4_2/mbc", "property": "point defect", "of": {"defect": "Cl on O's site", "site": ["O", "8g", 0.3317, 0.8317, 0.25]}, "method": {"name": "r²SCAN supercell at one k-point, searched from several starting structures in PBEsol, relaxed in VASP, given its energies by single points in our DFT code, corrected for its size, and set against HSE06's band edges", "program": "VASP 6.6.1 for the supercells' structures, with our DFT code for their energies, our DFT code for the band edges and the permittivity, and pydefect 0.10.1 for the correction", "known_error": "Twenty donors' levels were 0.15 eV from measured ones on average, but the seven deeper than 0.1 eV were 0.4 off and the worst 1.4; formation energies were 0.5 eV off for Schottky and Frenkel pairs, nearly all in halides, and a like calculation of neutral oxygen vacancies was 0.8 eV off. All those tests but the oxygen vacancies' had VASP's energies for the supercells, and not our DFT code's. The cells weren't relaxed again in our DFT code, which would usually change the energies only slightly. A capture's relaxation and emission peak are more sensitive to that."}, "notes": ["Charges from +1 to −1 were calculated, in a supercell of 56 atoms whose images lie 9.8 Å apart. There, at one mean-value k-point, away from Γ, VASP relaxed twelve defect structures with PBEsol, and then, with r²SCAN, the best at each charge that the defect held. A relaxation stops, often at its first step in the second functional, once it is predicted to gain under 4 meV more in the first or 8 meV in the second, and that gain is counted. One that runs out of steps may have up to 50 meV left. The size correction (after Kumagai and Oba) uses a static permittivity of 12.1 to 15.7 by axis. Of two sites it is on the one that is lowest at a charge of +1, by 0.54 eV in PBEsol. Its other charges were started only there, and on another site its levels may differ.", "The remaining notes are on the crystal's structure and ground state.", "The gap in r²SCAN is typically 20 to 30% too narrow, by our tests."], "caution": "Some of these results are doubtful; see the notes after them.", "values": {"host_band_gap_eV": 3.18, "stable_charges": [1, 0, -1], "transition_levels": [{"charges": "+1/0", "above_valence_band_eV": 2.26, "below_conduction_band_eV": 0.91}, {"charges": "0/-1", "above_valence_band_eV": 2.54, "below_conduction_band_eV": 0.64}], "formation_energy_with_fermi_level_at_valence_band_top_eV": {"+1": 0.52, "0": 2.79, "-1": 5.33}, "formation_energy_with_fermi_level_in_mid_gap_eV": 2.11, "growth_for_these_energies": {"favours_the_defect": "most", "chemical_potentials_from_elements_at_0_K_eV": {"Cl": -1.37, "O": -2.73}, "in_equilibrium_with": ["the phases into which the crystal would decompose, in its place", "elemental Ge", "solid GeO₂ from the Materials Project", "solid GeCl₄ from the Materials Project"]}, "unpaired_electrons": {"+1": 0, "0": 1, "-1": 0}, "capture_of_a_carrier": {"charge_before": 0, "captures": "hole", "zero_phonon_line_eV": 2.26, "relaxation_energy_eV": 0.69, "mean_phonon_energy_meV": 41, "huang_rhys_factor": 16.9, "classical_barrier_to_nonradiative_capture_eV": 0.89, "emission_peak_if_radiative_eV": 1.57, "emission_width_at_300_K_eV": 0.49}}, "structure": {"cell": {"a": 8.042, "c": 5.641}, "sites": [["Ge", "4d", 0, 0.5, 0.25], ["Ge", "8h", 0.148, 0.1674, 0], ["O", "8g", 0.3317, 0.8317, 0.25], ["O", "8h", 0.1023, 0.6203, 0]], "relaxed_in": "r²SCAN", "starting_structure": "a guess, made by putting other elements into another crystal's structure, and relaxing or resizing it with learned potentials"}, "ground_state": {"method": "r²SCAN", "program": "our DFT code", "energy_above_hull_meV_per_atom": 100, "magnetic_order": "none"}, "notes_on_the_results": {"notes": ["Aligned by the mean electrostatic potential, HSE06's valence-band top lies 0.34 eV below r²SCAN's, and its conduction-band bottom 0.37 eV above r²SCAN's, whose gap is 2.47 eV with the supercell's settings. Unless it is said below, a deep level stays put while those edges move, so its depth changes by that edge's shift.", "The formation energies and levels are from single points in our DFT code with r²SCAN, at the same k-point, on the structures that VASP relaxed: the perfect cell's and the defect's at charges of +1, 0 and −1, and also as the trapped electron distorts it. The elements' energies are our DFT code's too, as the chemical potentials are. The structures, the spins, the orbitals that decide which states count and the relaxation that follows a capture are VASP's. So are r²SCAN's own gap and band edges above, and the energy by which the perfect crystal traps a carrier, which therefore compares only roughly with the energies here.", "At a charge of +1, it has 3 Ge at 2.38 to 2.44 Å and 4 O at 2.73 to 2.84 Å, where O had 3 Ge at 1.91 to 1.94 Å and 4 O at 2.62 to 2.88 Å, and lies 0.3 Å off the site. At a charge of 0, with one unpaired electron and 51% of the atoms' spin on one Ge, it has 3 Ge at 2.33 to 2.76 Å and 3 O at 2.76 Å, where O had 3 Ge at 1.91 to 1.94 Å and 3 O at 2.62 to 2.88 Å, and lies 0.5 Å off the site. At a charge of −1, it has 2 Ge at 2.31 to 2.41 Å and 3 O at 2.79 Å, where O had 3 Ge at 1.91 to 1.94 Å and 3 O at 2.62 to 2.88 Å (of which 1 Ge is now 2.94 Å away), and lies 0.6 Å off the site, and 2 Ge atoms have moved 0.7 Å away from the defect's site.", "These energies put the crystal 100 meV per atom above its competing phases of other formulas, so it is taken as level with them, which narrows the chemical potentials' range or fixes them.", "At a charge of 0 the defect can capture a hole from the valence-band top, which frees 2.26 eV. The atoms then move, by 3.7 amu^½ Å in mass-weighted distance, and give 0.69 eV to phonons, so the emission peaks at 1.57 eV. Of that relaxation, 0.24 eV is the correction for the cell's size, mostly for the ions' polarisation beyond it. The motion and its forces are only those within the cell. By the forces that set off that motion, the phonons' mean energy is 41 meV, and so the Huang–Rhys factor is 17. That makes the band 0.40 eV wide at half its height in the cold, and 0.49 eV at 300 K. The two states' parabolas cross 0.89 eV up, which is the classical barrier to capture without light. Any error in HSE06's gap passes into these energies. Stiff modes rule the phonons' mean energy, so the Huang–Rhys factor is a lower bound. The hole is taken from its band's edge, though by this method it first traps itself in this crystal, by perhaps 0.22 eV, which would lower the zero-phonon line by as much. In our tests in GaN, this method's emission peaks were 0.15 to 0.9 eV too low.", "Cl₂ and O₂ are taken as no richer than at 1000 K and 1 bar, and all else is at 0 K. No growth is in equilibrium with so unstable a crystal. Its own atoms' chemical potentials are on average 0.10 eV higher than those that are used, and one element's may be many times that, which would shift the formation energies, but not the levels. The supercell's shape and volume were held, and the strain around this Cl reaches its images, so the formation energies may be too high or too low.", "Only the nearest neighbours are listed, so longer bonds may be left out. HSE06 often makes so wide a gap too narrow, by a few tenths of an eV or, in the widest, by over 2 eV, so levels may lie further from one edge or both than is given, and one just inside the true gap may be missed. The edges' error also passes into the formation energies of charged states, and of those with a shallow or localised carrier.", "The remaining notes are on the crystal's structure and ground state.", "The crystal's relaxation began in space group Pbam with 28 atoms in the primitive cell, and ended within 0.03 Å of the higher symmetry of space group P4_2/mbc.", "Learned potentials relaxed some other structures of this formula and put them higher, and DFT didn't calculate them, so one may still be lower."]}, "run_times": {"this_property": ["Our DFT code, r²SCAN single point (28 atoms, 24 k-points): 12 s on 4 vCPUs (Intel Xeon).", "Our DFT code, HSE06 single point with band energies (28 atoms, 36 k-points, bands at 1 k-point): 1.7 min on 16 vCPUs (Intel Xeon).", "Our DFT code, r²SCAN single point with band energies (28 atoms, 54 k-points, bands at 4 k-points): 13 s on 4 vCPUs (Intel Xeon).", "Our DFT code, r²SCAN DFPT Γ-point phonons, permittivity and Born charges with their ground state (28 atoms, 48 k-points, further k-points of its own for the field's response): 97 s on 16 vCPUs (AMD EPYC).", "pydefect, finite-size charge corrections, 18 runs: 2 to 3 s each on 4 vCPUs (AMD EPYC), summing to 43 s.", "Our DFT code, r²SCAN single point, 5 runs (56 atoms, 1 k-point): from 17 s to 45 s (spin-polarised) on 4 vCPUs (Intel Xeon), summing to 2.0 min.", "Our DFT code, r²SCAN single point with band energies (28 atoms, 54 k-points, bands at 12 k-points): 34 s on 4 vCPUs (Intel Xeon).", "Its runs, timed or not, include those on the perfect crystal, and any on an element, but not those behind its hull of competing phases."]}}